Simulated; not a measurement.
{"formula": "Pt5Cu6", "space_group": "P1", "property": "orbital make-up of the electronic states", "method": {"name": "r²SCAN, with Löwdin's projections of the states", "program": "our DFT code", "known_error": "In our tests on 61 crystals, our DFT code and VASP agreed within 0.05 eV on a centre and 1 point on a share nine times in ten, but another choice of orbitals often changes a share by 10 to 60% of itself, and typically moves a centre by 0.1 eV, or by 0.3 for an early metal's d and 0.7 for a metal's p."}, "notes": ["Our DFT code projects the states on free atoms' orbitals, made orthogonal by Löwdin's method, and our own script averages over energy, so counts and shares are approximate.", "A shell's centre is the mean energy of the middle 80% of its filled states, over all its element's atoms, and its marks are the means around their 10% and 90% points. Its count includes its share of the bonds, so a formally empty shell has one too.", "Energies are from the Fermi level, and states are counted down to −12 eV. A shell may have gaps between its marks, so its centre is a mean and needn't be a level. Weight in a distant band can pull a mark far out, and the centre too.", "Densities of states are of both spins, and are converged to about 5%, except beside narrow peaks and in dips. Those at the Fermi level are averaged over about 0.1 eV, so beside a steep edge they take in its tail.", "The rest of the states lies in shells that aren't named, such as most elements' outer s, or in no orbital, as between the atoms. Most metals' empty p shells aren't projected on, so their neighbours' counts and shares take in part of that weight.", "These states are calculated without spin–orbit coupling, which would split Pt 5d."], "structure": {"cell": {"a": 4.574, "b": 5.981, "c": 6.02, "alpha": 107.78, "beta": 105.02, "gamma": 97.76}, "sites": [["Pt", "1a", 0, 0, 0], ["Pt", "1a", 0.0846, 0.8249, 0.3728], ["Pt", "1a", 0.2822, 0.4745, 0.0945], ["Pt", "1a", 0.379, 0.2951, 0.4688], ["Pt", "1a", 0.4662, 0.1043, 0.8255], ["Cu", "1a", 0.1835, 0.6458, 0.7309], ["Cu", "1a", 0.5517, 0.9223, 0.19], ["Cu", "1a", 0.641, 0.7377, 0.5524], ["Cu", "1a", 0.7334, 0.5591, 0.9137], ["Cu", "1a", 0.8271, 0.3758, 0.2829], ["Cu", "1a", 0.9155, 0.197, 0.6428]], "relaxed_in": "r²SCAN", "starting_structure": "a calculated one from the Alexandria database"}, "values": {"filled_shells": {"Pt 5d": {"electrons_per_atom": 9.1, "centre_eV": -3.22, "lower_mark_eV": -5.7, "upper_mark_eV": -0.6}, "Cu 3d": {"electrons_per_atom": 9.7, "centre_eV": -2.47, "lower_mark_eV": -4.3, "upper_mark_eV": -1.1}}, "states_at_the_fermi_level_per_eV_per_atom": 0.58, "mean_states_per_eV_per_atom_in_ranges_from_the_fermi_level": {"−1.5 to 0 eV": 1.43, "−0.3 to 0 eV": 0.88, "0 to 0.3 eV": 0.41, "0 to 1.5 eV": 0.32}, "shares_at_the_fermi_level_percent": {"Pt 5d": 63, "Cu 3d": 20, "the rest": 17}, "states_at_the_fermi_level_per_eV_per_atom_of_its_element": {"Pt 5d": 0.8, "Cu 3d": 0.22}}, "ground_state": {"method": "r²SCAN", "program": "our DFT code", "energy_above_hull_meV_per_atom": 45, "magnetic_order": "none"}, "notes_on_the_results": {"notes": ["Within 1.5 eV of the Fermi level the density of states, per eV and atom and averaged over about 0.1 eV, is highest (2.02) at −1.45 eV. Within 1.5 eV of the Fermi level it is lowest (0.28) at +0.85 eV."]}, "run_times": {"this_property": ["Our DFT code, r²SCAN single point with density of states (11 atoms, 392 k-points, 2,160-point k-mesh for the density of states): 3.0 min on 16 vCPUs (AMD EPYC)."]}}